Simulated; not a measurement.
{"material": "amorphous SiO₂/largely crystalline HfO₂ with an oxide layer of Mo, at 3.6×10¹⁴ cations/cm²", "family": "thinner and thicker dipole layers between amorphous silica and largely crystalline hafnia", "design": {"dopant": "Mo", "codopant": null, "share": 50, "cations": 4}, "added_cations_1e14_per_cm2": {"Mo": 3.63}, "method": "Learned potentials made this structure. NEP89 quenched the two films, and PET-MAD relaxed them, and then, with every mass set to 25 u, melted the middle of the stack at 5000 K, held it at 3200 K for 4.5 ps, cooled it to 1400 K in 9 ps and then to 100 K, and relaxed it. r²SCAN at 500 eV (PAW, Γ point, dipole correction) then relaxed it for up to 12 steps, towards 0.12 eV/Å. Atoms tagged 0 stayed where the potentials put them, and those tagged 2 moved as one body. The undoped stacks' and crystalline oxides' values were calculated beforehand in the DFT code, with the same PAW files. A threshold shift is the vacuum step of a blank, which is the same stack with a layer of HfO₂, less this stack's. The blank's layer has as many cations as this one. What HSE06 adds to the blank is taken from a blank with eight. No cell was tested for whether bonds still join the silica to the hafnia.", "check_against_measurements": "At this dose the method failed its check. With La, Al and Y, mean shifts from the blank were 0.165 V off, where predicting no shift gives 0.166, though the three came out in the measured order. From the stack with no layer, which wasn't the check's zero, they were 0.05 V off. The measured values were interpolated or scaled from other doses, and the other elements and quantities are unchecked at this one. No measured shift was compared for Mo.", "limits": "There is no silicon channel, gate metal or fixed charge, and the layer was put at the interface by hand. The potentials have no explicit long-range electrostatics. PET-MAD's energies favour large dipoles more than r²SCAN's do, so it probably exaggerates differences between layers. The slab's free faces can set its gap. The melt's height is fixed by an assumed volume for each oxide, which the added thickness mostly repeats.", "note": "This is one small glass. Its step scatters from glass to glass by 0.6 to 1.2 V, depending on the layer, so only the mean of many is a prediction. A state's shares are as the DFT code divides it among the atoms, and another division would give other shares.", "zero_of_the_shifts": "The blank only adds HfO₂ to HfO₂, which should shift nothing, yet its vacuum step lies 0.21 ± 0.05 V from that of the stack with no layer, for an unknown cause. So the zero of these shifts is unsure by about that much, and those from the blank were mostly more negative than the measured ones. This layer's mean shift is negative from the blank and positive from the stack with no layer, so the calculation doesn't show which way it moves a threshold.", "r2SCAN": {"vacuum_step_hafnia_less_silica_eV": -0.848, "slab_gap_eV": 2.106, "highest_filled_state_shares": {"O": 0.94, "Si": 0.0, "Hf": 0.06, "Mo": 0.0}, "lowest_empty_state_shares": {"O": 0.38, "Si": 0.0, "Hf": 0.04, "Mo": 0.59}, "threshold_shift_V": -1.108, "largest_force_left_eV_per_angstrom": 0.325, "dopants": {"Mo": {"effective_coordination_number": 4.31, "oxygen_bond_angstrom": 1.822, "share_of_its_oxygens_on_Si": 0.11, "share_of_its_oxygens_on_Hf": 0.79}}, "Si_O_Si_bridges": 46, "oxygens_on_one_Si": 4, "O_O_bonds": 0}, "structure_from_the_learned_potentials": {"cell_angstrom": [10.5, 10.5, 29.0], "elements": "O O O O O Si O Si O O O O Si O Si O Si O Si O O O O Si O Si Si Si O Si O O O Si O Si Si O Si Si O O Si O O Si O Si O O O O O O O Si Si O O O O Si O O O O O O Si O O Si O O O O Hf O Hf Hf Hf Hf O O O O O O O Hf O O O O O O Hf O Hf Hf O O O O O O Hf O O O O Hf O Hf O O O Hf O Hf O O O O Hf O O O O O Hf Hf Hf O O Hf Hf O O Hf O Hf Hf Hf O Mo Mo O Mo O O O O O O O Mo O O O", "tags": "1110100010101001100111111110100100011111110100100011001110100000010000101121112222212122212111212212111121221121212122222211221222121111121121121111111111111111", "positions_angstrom": [[4.061, 1.995, 10.266], [2.699, 7.758, 10.135], [5.93, 5.967, 11.749], [7.817, 4.798, 8.195], [0.124, 3.859, 12.263], [1.522, 1.25, 6.445], [5.402, 3.393, 7.938], [4.64, 0.647, 6.576], [6.577, 9.99, 13.059], [2.52, 8.545, 5.625], [4.223, 4.758, 9.955], [1.077, 5.396, 6.925], [4.418, 0.554, 9.619], [9.558, 6.74, 8.157], [8.636, 4.002, 7.039], [9.32, 1.313, 9.799], [3.197, 7.736, 11.681], [3.071, 0.876, 6.331], [10.462, 2.067, 8.798], [4.399, 8.726, 12.123], [1.962, 8.13, 12.625], [7.742, 6.747, 10.125], [4.436, 0.956, 12.642], [9.828, 5.121, 11.687], [0.224, 1.266, 11.992], [0.977, 7.068, 13.328], [5.252, 10.113, 12.159], [1.106, 8.886, 6.342], [8.313, 5.214, 12.24], [4.436, 5.568, 5.943], [0.708, 10.421, 5.882], [0.876, 2.813, 9.959], [4.964, 9.688, 5.942], [10.241, 6.297, 6.737], [1.336, 2.779, 5.839], [8.065, 9.293, 13.048], [4.618, 5.105, 11.478], [8.25, 1.899, 12.495], [3.943, 2.294, 11.865], [9.224, 0.982, 11.442], [3.509, 6.165, 12.007], [9.694, 5.037, 10.078], [2.011, 4.146, 6.471], [8.808, 9.956, 11.728], [1.316, 8.785, 7.969], [4.153, 4.334, 8.423], [2.414, 2.642, 12.206], [5.995, 3.208, 6.414], [0.04, 7.7, 5.959], [4.352, 5.691, 7.564], [0.026, 6.497, 12.168], [0.407, 7.752, 14.62], [7.597, 3.036, 6.308], [9.241, 5.176, 6.07], [3.028, 10.214, 9.541], [0.95, 2.649, 11.564], [7.436, 6.476, 11.714], [9.753, 3.099, 7.78], [7.754, 7.743, 12.645], [5.626, 4.54, 5.549], [3.855, 8.33, 7.863], [4.02, 8.399, 6.234], [4.667, 7.1, 5.498], [5.421, 1.825, 5.81], [1.115, 1.322, 7.99], [5.548, 10.376, 10.571], [2.792, 3.655, 7.825], [5.012, 0.698, 8.16], [2.661, 8.774, 8.886], [3.067, 4.83, 5.429], [4.764, 3.657, 12.21], [8.626, 5.834, 9.125], [3.991, 0.287, 17.649], [4.614, 3.329, 17.359], [2.166, 2.054, 23.569], [1.185, 8.562, 17.502], [7.291, 9.686, 19.452], [3.918, 5.907, 18.472], [7.416, 8.451, 23.142], [2.164, 5.865, 22.047], [0.415, 8.452, 23.145], [0.416, 3.201, 23.144], [7.416, 6.978, 21.754], [9.171, 0.239, 19.809], [0.415, 9.703, 21.56], [2.355, 5.559, 16.565], [0.416, 1.73, 21.755], [5.666, 7.306, 23.568], [0.416, 4.453, 21.562], [3.836, 4.175, 19.46], [9.163, 9.745, 23.516], [3.899, 8.252, 17.657], [0.255, 5.883, 18.08], [5.641, 6.051, 16.465], [9.164, 2.054, 23.568], [0.019, 3.062, 17.668], [3.916, 8.451, 23.146], [7.414, 1.728, 21.754], [5.623, 1.73, 18.199], [5.665, 5.865, 22.046], [8.9, 1.778, 15.546], [7.684, 5.647, 17.944], [5.923, 5.651, 19.903], [1.992, 5.577, 19.942], [2.165, 7.304, 23.571], [9.037, 2.939, 19.645], [5.664, 0.616, 22.044], [9.165, 7.304, 23.57], [2.122, 0.33, 19.859], [5.498, 8.464, 19.664], [3.913, 4.451, 21.563], [0.533, 9.702, 19.275], [7.415, 9.702, 21.559], [10.42, 9.21, 15.856], [3.913, 9.701, 21.561], [2.214, 3.146, 19.355], [2.163, 9.746, 23.519], [2.164, 0.616, 22.045], [0.416, 6.979, 21.755], [9.165, 0.616, 22.043], [5.665, 2.055, 23.569], [5.664, 4.497, 23.521], [1.95, 10.037, 15.493], [9.112, 5.531, 19.933], [7.415, 3.2, 23.145], [3.915, 1.729, 21.756], [9.36, 7.646, 16.7], [3.915, 6.978, 21.758], [7.413, 4.452, 21.561], [2.162, 4.496, 23.522], [7.464, 4.209, 19.486], [9.165, 5.865, 22.046], [2.141, 6.889, 18.37], [7.636, 4.084, 14.716], [7.466, 8.077, 18.288], [9.099, 1.764, 17.906], [3.799, 9.582, 19.473], [9.165, 4.494, 23.518], [5.56, 0.437, 19.87], [5.73, 6.901, 18.327], [5.666, 9.746, 23.518], [0.423, 4.084, 19.348], [5.924, 4.198, 16.088], [3.915, 3.2, 23.146], [6.235, 1.952, 14.911], [3.489, 9.552, 16.249], [9.119, 6.834, 18.254], [2.215, 8.313, 19.776], [7.809, 2.364, 14.32], [7.242, 0.518, 17.929], [8.899, 9.565, 14.406], [4.375, 4.61, 14.726], [10.192, 0.071, 17.465], [5.635, 3.058, 19.71], [7.219, 3.067, 17.58], [1.812, 5.732, 13.895], [3.172, 5.897, 15.094], [3.518, 7.625, 15.156], [4.718, 9.96, 15.197], [9.667, 8.076, 19.447]]}, "structure_after_r2SCAN": {"cell_angstrom": [10.5, 10.5, 29.0], "elements": "O O O O O Si O Si O O O O Si O Si O Si O Si O O O O Si O Si Si Si O Si O O O Si O Si Si O Si Si O O Si O O Si O Si O O O O O O O Si Si O O O O Si O O O O O O Si O O Si O O O O Hf O Hf Hf Hf Hf O O O O O O O Hf O O O O O O Hf O Hf Hf O O O O O O Hf O O O O Hf O Hf O O O Hf O Hf O O O O Hf O O O O O Hf Hf Hf O O Hf Hf O O Hf O Hf Hf Hf O Mo Mo O Mo O O O O O O O Mo O O O", "tags": "1110100010101001100111111110100100011111110100100011001110100000010000101121112222212122212111212212111121221121212122222211221222121111121121121111111111111111", "positions_angstrom": [[3.988, 2.005, 10.246], [2.658, 7.779, 10.151], [5.915, 5.827, 11.618], [7.817, 4.798, 8.195], [-0.015, 3.79, 12.272], [1.522, 1.25, 6.445], [5.402, 3.393, 7.938], [4.64, 0.647, 6.576], [6.442, 10.072, 13.06], [2.52, 8.545, 5.625], [4.105, 4.741, 9.944], [1.077, 5.396, 6.925], [4.373, 0.571, 9.603], [9.558, 6.74, 8.157], [8.636, 4.002, 7.039], [9.276, 1.301, 9.738], [3.115, 7.724, 11.71], [3.071, 0.876, 6.331], [10.462, 2.067, 8.798], [4.298, 8.727, 12.153], [1.862, 8.061, 12.659], [7.749, 6.761, 10.1], [4.266, 0.936, 12.606], [9.765, 5.066, 11.643], [0.057, 1.216, 11.983], [0.889, 6.9, 13.223], [5.11, 10.122, 12.152], [1.106, 8.886, 6.342], [8.29, 5.259, 12.267], [4.436, 5.568, 5.943], [0.708, 10.421, 5.882], [0.841, 2.778, 9.987], [4.964, 9.688, 5.942], [10.241, 6.297, 6.737], [1.336, 2.779, 5.839], [7.867, 9.268, 12.923], [4.542, 5.072, 11.446], [8.031, 1.88, 12.343], [3.81, 2.284, 11.843], [9.073, 0.966, 11.366], [3.512, 6.176, 12.002], [9.601, 4.921, 10.047], [2.011, 4.146, 6.471], [8.636, 9.936, 11.635], [1.316, 8.785, 7.969], [4.153, 4.334, 8.423], [2.288, 2.597, 12.217], [5.995, 3.208, 6.414], [0.04, 7.7, 5.959], [4.352, 5.691, 7.564], [0.052, 6.436, 11.93], [0.066, 7.358, 14.473], [7.597, 3.036, 6.308], [9.241, 5.176, 6.07], [2.992, 10.228, 9.511], [0.823, 2.586, 11.592], [7.368, 6.441, 11.655], [9.753, 3.099, 7.78], [7.475, 7.755, 12.542], [5.626, 4.54, 5.549], [3.855, 8.33, 7.863], [4.02, 8.399, 6.234], [4.667, 7.1, 5.498], [5.421, 1.825, 5.81], [1.115, 1.322, 7.99], [5.468, 10.37, 10.576], [2.792, 3.655, 7.825], [5.012, 0.698, 8.16], [2.661, 8.774, 8.886], [3.067, 4.83, 5.429], [4.656, 3.631, 12.186], [8.626, 5.834, 9.125], [3.362, -0.294, 17.495], [4.034, 2.852, 17.203], [1.35, 1.447, 23.343], [0.36, 7.947, 17.406], [6.55, 9.024, 19.222], [3.101, 5.313, 18.326], [6.6, 7.845, 22.916], [1.348, 5.258, 21.821], [-0.4, 7.846, 22.919], [-0.4, 2.594, 22.918], [6.6, 6.372, 21.528], [8.38, -0.342, 19.61], [-0.401, 9.096, 21.334], [1.76, 5.147, 16.298], [-0.4, 1.123, 21.529], [4.851, 6.7, 23.342], [-0.4, 3.846, 21.336], [3.102, 3.546, 19.241], [8.348, 9.139, 23.29], [3.154, 7.718, 17.513], [-0.581, 5.316, 17.84], [4.66, 5.605, 16.175], [8.349, 1.447, 23.342], [-0.768, 2.51, 17.472], [3.1, 7.844, 22.92], [6.599, 1.122, 21.528], [4.898, 1.091, 17.997], [4.849, 5.258, 21.82], [8.302, 1.402, 15.354], [6.746, 4.98, 17.558], [5.116, 5.022, 19.673], [1.122, 5.007, 19.726], [1.349, 6.698, 23.345], [8.28, 2.365, 19.495], [4.849, 0.009, 21.818], [8.35, 6.698, 23.344], [1.342, -0.266, 19.626], [4.744, 7.837, 19.525], [3.098, 3.844, 21.337], [-0.242, 9.094, 19.114], [6.599, 9.095, 21.333], [9.924, 8.732, 15.749], [3.098, 9.094, 21.335], [1.442, 2.59, 19.111], [1.347, 9.14, 23.293], [1.349, 0.009, 21.819], [-0.4, 6.373, 21.529], [8.35, 0.01, 21.817], [4.85, 1.449, 23.343], [4.849, 3.89, 23.295], [1.396, 9.577, 15.44], [8.22, 4.991, 19.638], [6.6, 2.594, 22.919], [3.1, 1.122, 21.53], [8.63, 7.07, 16.41], [3.099, 6.371, 21.532], [6.597, 3.845, 21.335], [1.347, 3.889, 23.296], [6.67, 3.606, 19.274], [8.35, 5.259, 21.82], [1.326, 6.29, 18.177], [7.309, 3.868, 14.712], [6.59, 7.458, 17.933], [8.359, 1.178, 17.786], [3.031, 8.999, 19.256], [8.349, 3.888, 23.292], [4.833, -0.197, 19.66], [4.858, 6.354, 18.16], [4.85, 9.14, 23.292], [-0.364, 3.525, 19.13], [5.437, 3.698, 16.028], [3.1, 2.594, 22.92], [5.717, 1.919, 14.72], [2.999, 9.004, 15.946], [8.256, 6.262, 17.923], [1.442, 7.707, 19.592], [7.367, 2.199, 14.153], [6.509, -0.118, 17.719], [8.669, 9.384, 14.292], [3.809, 3.94, 14.661], [9.53, -0.447, 17.325], [4.871, 2.402, 19.539], [6.547, 2.414, 17.426], [1.751, 5.564, 13.672], [2.93, 5.44, 15.075], [3.119, 7.337, 15.044], [4.194, 9.767, 15.04], [8.7, 7.538, 19.137]]}, "run_times": ["melt and quench of 2 cells with the learned potential PET-MAD, 64 runs (160 atoms): 2,015 to 5,347 s each on 4 vCPUs (AMD EPYC, Intel Xeon).", "r²SCAN relaxation, 128 runs (160 atoms): 120 to 696 s each on 16 vCPUs (AMD EPYC, Intel Xeon).", "HSE06 single point, 4 runs (160 atoms): 704 to 788 s each on 16 vCPUs (AMD EPYC, Intel Xeon)."]}